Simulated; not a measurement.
{"formula": "YbCuGa3", "space_group": "C2/m", "property": "relaxed structure and formation energy", "method": {"name": "r²SCAN", "program": "dft", "known_error": "On alloys and other crystals with few anions or none in our tests, it missed measured formation enthalpies by 0.05 eV per atom and volumes by 1.5% on average."}, "notes": ["A learned potential took the relaxation's first steps, and DFT finished it. No distortion of lower symmetry was looked for, except any that an order of spins or orbitals brings, so the crystal may be unstable against one.", "The values with spin–orbit coupling rest on a further run, with no atom moved. All the others leave it out.", "The hull is built from a list of measured and predicted phases of these elements, in the same method. Most of those were relaxed by a learned potential and then loosely by DFT, which in a few left the potential's cell as it was.", "In our tests the cohesive energies of 22 transition metals missed by 0.4 eV per atom on average, and a compound carries its elements' errors in proportion.", "The states at the Fermi level are averaged over about 0.1 eV.", "A label such as Yb1 counts that element's sites, in the structure's order.", "The formation energy is relative to fcc Yb, fcc Cu and α-Ga.", "A real form can lie above another if it is made at high pressure or temperature. DFT can also misrank two forms, as r²SCAN puts rutile above anatase, and hcp Co above bcc.", "r²SCAN binds trivalent Yb too weakly, by about 0.6 eV for each Yb atom beyond its usual error, and divalent YbCl₂ by 0.4, in our tests against measurement. It also puts Yb's filled 4f levels too high, which narrows the gap of a compound of divalent Yb or closes it."], "caution": "Some of these results are doubtful; see the notes after them.", "structure": {"cell": {"a": 11.395, "b": 4.087, "c": 8.203, "beta": 111.46}, "sites": [["Yb", "2a", 0, 0, 0], ["Yb", "2c", 0, 0, 0.5], ["Cu", "4i", 0.3833, 0, 0.1892], ["Ga", "4i", 0.2557, 0, 0.3703], ["Ga", "4i", 0.2448, 0, 0.8778], ["Ga", "4i", 0.3958, 0, 0.7002]], "relaxed_in": "r²SCAN", "before_relaxation": {"source": "a measured one from the Crystallography Open Database", "space_group": "C2/m", "cell": {"a": 11.689, "b": 4.162, "c": 8.32, "beta": 110.83}, "sites": [["Yb", "2a", 0, 0, 0], ["Yb", "2c", 0, 0, 0.5], ["Cu", "4i", 0.3893, 0, 0.1942], ["Ga", "4i", 0.25, 0, 0.3751], ["Ga", "4i", 0.2496, 0, 0.875], ["Ga", "4i", 0.389, 0, 0.6947]]}}, "values": {"formation_energy_eV_per_atom": -0.471, "energy_above_hull_meV_per_atom": 7, "cohesive_energy_eV_per_atom": 3.36, "band_gap_eV": 0.0, "states_at_fermi_level_per_eV_per_atom": 0.49, "unenhanced_sommerfeld_coefficient_mJ_per_K2_per_mol_of_atoms": 1.14, "density_g_per_cm3": 8.33, "volume_Å3_per_atom": 17.78, "magnetic_order": "none", "formation_energy_with_spin_orbit_eV_per_atom": -0.476, "band_gap_with_spin_orbit_eV": 0.0, "states_at_fermi_level_with_spin_orbit_per_eV_per_atom": 0.82, "dimensions_of_bonding": 3, "is_polar": false, "nearest_neighbours_Å": {"Cu–Ga": 2.34, "Yb–Ga": 3.08}, "neighbours": {"Yb1": "12 Ga at 3.08 to 3.39 Å and 4 Cu at 3.14 Å", "Yb2": "12 Ga at 3.12 to 3.45 Å and 4 Cu at 3.16 Å", "Cu": "5 Ga at 2.34 to 2.46 Å and 4 Yb (2 at 3.14 and 2 at 3.16 Å)", "Ga1": "1 Cu at 2.43 Å, 7 Ga at 2.59 to 2.99 Å and 4 Yb (2 at 3.30, 1 at 3.35 and 1 at 3.45 Å) [distorted cuboctahedron]", "Ga2": "3 Cu (2 at 2.45 and 1 at 2.46 Å), 5 Ga (1 at 2.63, 2 at 2.84 and 2 at 2.88 Å) and 4 Yb (1 at 3.29, 1 at 3.33 and 2 at 3.39 Å) [distorted cuboctahedron]", "Ga3": "1 Cu at 2.34 Å, 4 Ga (1 at 2.59, 2 at 2.60 and 1 at 2.63 Å) and 4 Yb (2 at 3.08 and 2 at 3.12 Å)"}, "lowest_mixture_of_other_formulas": [{"formula": "YbCu6Ga6", "space_group": "Immm", "share_of_atoms": 0.371, "formation_energy_eV_per_atom": -0.279, "structure_is_by_analogy": true}, {"formula": "YbGa2", "space_group": "P6_3/mmc", "share_of_atoms": 0.343, "formation_energy_eV_per_atom": -0.668, "structure_is_from": "the Materials Project"}, {"formula": "Yb2CuGa7", "space_group": "P4mm", "share_of_atoms": 0.286, "formation_energy_eV_per_atom": -0.459, "structure_is_by_analogy": true}], "energy_above_that_mixture_meV_per_atom": -7}, "measured": ["Measured at an unlisted temperature: a = 11.689 Å, b = 4.162 Å, c = 8.320 Å and β = 110.83° (Subbarao and Peter, Crystal Growth & Design, 2013; COD 4507418). The relaxed volume is 6.0% smaller. In the measured cell, the relaxed fractional coordinates put every atom within 0.09 Å of its measured place. One Ga atom's nearest Cu in the measured crystal lies at 2.58 Å, and in the relaxed one those two lie 2.43 Å apart. Either the calculation or the measurement may be at fault, since published coordinates are often much less sure than the cell.", "Measured: volume 18.91 Å³/atom (296 K, diffraction)."], "notes_on_the_results": {"notes": ["Its volume ends 6% smaller than in the measured structure from which it began, which is beyond the usual error.", "The crystal lies 7 meV per atom above another structure of this formula, one built by analogy with a form of SmCuGa₃, in space group I4mm. That structure has a formation energy of −0.478 eV per atom and 17.8 Å³ per atom, and is listed with 5 atoms in its primitive cell. On its own mesh of k-points, that structure's gap is zero in r²SCAN.", "The relaxed crystal is itself among the listed phases, and the Materials Project or the COD lists a sample in its space group.", "No lower state came from starting with parallel or opposed spins.", "Spin–orbit coupling's change in the states at the Fermi level is so large that it may come from a sharp peak in the density of states, and is then unreliable."]}, "run_times": {"relaxation_and_ground_state": ["r²SCAN single point, 3 runs (10 atoms): from 26 s (225 k-points, light settings) to 52 s (60 k-points, spin-polarised) on 4 vCPUs (AMD EPYC), summing to 1.9 min.", "r²SCAN single point, 9 runs: from 31 s (10 atoms, 525 k-points) to 3.4 min (10 atoms, 225 k-points, spin-polarised, light settings) on 16 vCPUs (AMD EPYC), summing to 17 min.", "r²SCAN relaxation, 2 runs (10 atoms): 93 s (240 k-points, 7 steps) and 2.2 min (525 k-points, 6 steps) on 16 vCPUs (AMD EPYC).", "r²SCAN single point with band energies (10 atoms, 240 k-points, bands at 314 k-points): 31 s on 16 vCPUs (AMD EPYC).", "r²SCAN single point with density of states (10 atoms, 108 k-points, 864-point k-mesh for the density of states): 21 s on 16 vCPUs (AMD EPYC).", "r²SCAN+SOC single point with density of states (10 atoms, 108 k-points, 864-point k-mesh for the density of states): 4.7 min on 16 vCPUs (AMD EPYC).", "Together these used 7.0 vCPU-hours."]}}